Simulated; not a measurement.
{"reaction": "ZnCl(NHEt) → ZnHCl + HN=CHMe", "what": "β-Hydride elimination from NHEt in chloro(ethylamido)zinc, in the gas", "ligands": {"NHEt": "ethylamido"}, "about": "Each species is calculated as one uncharged molecule in vacuum, in its lowest form found, whatever its form in a real solid, liquid or vapour. Molecules are chosen to fill series, and some have never been made.", "series": ["β-Hydride elimination from X in ZnClX, in the gas"], "method": {"program": "The DFT code, in Gaussian basis sets, with all electrons and scalar relativity (X2C).", "structures": "Shapes, conformers and spins were searched with the learned potential OrbMol-v2. The lowest few of each spin were then relaxed in PBE0-D3(BJ), which also gave the harmonic vibrations. That used x2c-TZVPPall on C and H, and the energies' basis on other atoms.", "energies": "Single points on those structures, each with a search for lower electronic states, in x2c-TZVPPall (quadruple zeta from K on) with added diffuse functions, and with no counterpoise correction. Open shells are unrestricted, and so is a singlet where that lowers it. Each species has the spin that is lowest in ωB97M-V, which is the main method. ωB97M(2) is a double hybrid.", "CCSD(T)": "On restricted Hartree–Fock orbitals, in x2c-TZVPPall, plus MP2's change on going to x2c-QZVPPall with added diffuse functions. Hf to Hg instead have cc-pwCVTZ-PP and cc-pwCVQZ-PP, with core potentials. The valence is correlated, with any shells just under it, and the rest is frozen. It isn't extrapolated to a complete basis.", "thermal_terms": "An ideal gas at 1 bar, of rigid rotors with PBE0-D3(BJ)'s unscaled harmonic vibrations. The entropy of modes under about 100 cm⁻¹ is damped by Grimme's formula. Only one conformer counts, so entropies and free energies of floppy molecules are rough. All the methods share these terms, and the spin–orbit shift.", "charges_and_bond_orders": "Intrinsic charges and spin populations come from the DFT code's own form of intrinsic atomic orbitals, and bond orders are Wiberg–Mayer indices in similar orbitals.", "spin_orbit_coupling": "Only degenerate radicals' first-order lowering is counted, from their PBE0 orbitals, or for a free atom from the DFT code's built-in PBE atom."}, "check_against_measurements": "This kind of step is unchecked, as the check had no such case. On 16 measured enthalpies of reductive elimination (of H2, CH4, SiH4 or a halogen, mostly from groups 13 and 14), ωB97M-V is off by a mean of 11 kJ/mol (3.7%), and passes the marks that were set beforehand.", "check_of_the_search": "Of 139 random reactions that were searched again, with 2.5 times the effort and other random starts, 0 of 263 species and 2 of 32 saddles came out over 4 kJ/mol lower. The largest fall in a barrier was 41 kJ/mol (13%). The reaction enthalpies moved by a mean of 0.1 kJ/mol (0.04%). That leaves out 1 whose repeat hadn't ended.", "products_less_reactants": {"enthalpy_at_298_K_kJ_per_mol": {"ωB97M-V": 85.8, "PBE0-D3(BJ)": 98.1, "r²SCAN-D4": 92.0, "ωB97M(2)": 93.1, "CCSD(T)": 98.3}, "agreement": "The 5 values agree on its sign. They span 13 kJ/mol, or 15% of ωB97M-V's.", "its_parts_kJ_per_mol": {"ωB97M-V electronic energy": 102.1, "spin–orbit shift": 0.0, "PBE0-D3(BJ) zero-point energy": -17.7, "heating to 298 K": 1.4}, "PBE0-D3(BJ)_entropy_at_298_K_J_per_mol_K": 140, "ωB97M-V_Gibbs_energy_at_1_bar_kJ_per_mol": {"298 K": 44, "500 K": 14, "700 K": -16}, "D3(BJ)_dispersion's_part_of_PBE0's_value_kJ_per_mol": 8.1}, "barrier": {"path": "One step, in the reactant's spin, in which a hydrogen moves from the ligand's β carbon to the centre, through a four-membered ring. No other mechanism was searched, and one may be faster.", "search": "It's the lowest found in 16 tries with the learned potential OrbMol-v2, refined in PBE0-D3(BJ). It was followed downhill to both sides in PBE0-D3(BJ) too.", "check_against_measurements": "This reaction counts as unchecked, as the check had too few cases like it. A check on 9 measured activation energies (of β-hydride elimination from alkyls of B, Al and Ga, and of the decay of SiH4, Si2H6 and GeH4) missed its marks, as only 5 gave a saddle in PBE0. With ωB97M-V added for such saddles, 9 of the same cases give one, and ωB97M-V is off by a mean of 10 kJ/mol (6.3%), and most on Si2H6, whose saddle lies under its products. Its changes between like molecules are 83% off, and too few are clear for a verdict.", "from_the_separate_reactants_to_the_saddle_without_tunnelling": {"enthalpy_at_298_K_kJ_per_mol": {"ωB97M-V": 171.5, "PBE0-D3(BJ)": 167.9, "r²SCAN-D4": 158.3, "ωB97M(2)": 174.8, "CCSD(T)": 168.8}, "agreement": "The 5 values agree on its sign. They span 16 kJ/mol, or 10% of ωB97M-V's.", "its_parts_kJ_per_mol": {"ωB97M-V electronic energy": 187.6, "spin–orbit shift": 0.0, "PBE0-D3(BJ) zero-point energy": -14.7, "heating to 298 K": -1.4}, "PBE0-D3(BJ)_entropy_at_298_K_J_per_mol_K": -12, "ωB97M-V_Gibbs_energy_at_1_bar_kJ_per_mol": {"298 K": 175, "500 K": 177, "700 K": 178}, "D3(BJ)_dispersion's_part_of_PBE0's_value_kJ_per_mol": -0.3}, "saddle_in_PBE0-D3(BJ)": {"imaginary_wavenumber_cm⁻¹": 748, "breaking": [{"bond": "C–H", "length_Å": 1.655, "order": 0.42}, {"bond": "Zn–N", "length_Å": 1.992, "order": 0.2}], "forming": [{"bond": "Zn–H", "length_Å": 1.682, "order": 0.18}], "moving_hydrogen's_intrinsic_charge_e": -0.38, "centre's_intrinsic_charge_e": 1.42, "atoms_Å": "Zn 0.000 0.000 0.000; Cl 0.963 1.833 -0.334; C -0.316 -3.315 0.557; C -0.916 -1.946 0.545; N -0.718 -1.046 1.536; H -0.856 -3.899 1.309; H 0.737 -3.289 0.837; H -0.420 -3.811 -0.407; H -1.894 -1.892 0.070; H -0.274 -1.406 -0.882; H 0.056 -1.326 2.132"}}, "rates": {"method": "Transition-state theory for this one path, with no tunnelling or recrossing. It's capped where the step or its reverse would outrun the collisions of hard spheres 5 Å across. It's the forward rate alone, in the high-pressure limit, so a small molecule at a reactor's pressure can be far slower, and a surface far faster. The rates aren't checked against measurements, and an error of 10 kJ/mol changes one 8-fold at 300 °C. The methods share their entropies, whose error can be tenfold too, and isn't in the spread.", "200 °C": {"log10_of_the_rate_per_s": {"ωB97M-V": -6.5, "PBE0-D3(BJ)": -6.1, "r²SCAN-D4": -5.0, "ωB97M(2)": -6.9, "CCSD(T)": -6.2}, "spread_across_methods_in_powers_of_ten": 1.8, "in_ωB97M-V": {"set_by": "the saddle", "ΔH_kJ_per_mol": 171, "log10_of_the_prefactor_of_exp(−ΔH/RT)_per_s": 12.4}}, "300 °C": {"log10_of_the_rate_per_s": {"ωB97M-V": -3.1, "PBE0-D3(BJ)": -2.8, "r²SCAN-D4": -1.9, "ωB97M(2)": -3.4, "CCSD(T)": -2.8}, "spread_across_methods_in_powers_of_ten": 1.5, "in_ωB97M-V": {"set_by": "the saddle", "ΔH_kJ_per_mol": 171, "log10_of_the_prefactor_of_exp(−ΔH/RT)_per_s": 12.5}}, "400 °C": {"log10_of_the_rate_per_s": {"ωB97M-V": -0.7, "PBE0-D3(BJ)": -0.4, "r²SCAN-D4": 0.4, "ωB97M(2)": -0.9, "CCSD(T)": -0.5}, "spread_across_methods_in_powers_of_ten": 1.3, "in_ωB97M-V": {"set_by": "the saddle", "ΔH_kJ_per_mol": 171, "log10_of_the_prefactor_of_exp(−ΔH/RT)_per_s": 12.6}}}, "species": [{"species": "ZnCl(NHEt)", "name": "chloro(ethylamido)zinc", "formula": "C2H6ClNZn", "spin": "singlet", "starts_relaxed": {"by the learned potential": 32, "by DFT, until clearly higher": 3}, "in_PBE0-D3(BJ)": {"bonds_to_the_centre": [{"ligand": "Cl", "count": 1, "distances_Å": {"Zn–Cl": 2.076}, "bond_order": 0.48, "relaxed_force_constant_N_per_m": 258, "ligand's_intrinsic_charge_e": -0.69}, {"ligand": "NHEt", "count": 1, "distances_Å": {"Zn–N": 1.794}, "bond_order": 0.57, "relaxed_force_constant_N_per_m": 305, "ligand's_intrinsic_charge_e": -0.64}], "angles_degrees": {"Cl–Zn–N": [176]}, "centre's_charge_e": {"intrinsic": 1.33, "Bader": 1.08}, "dipole_moment_D": 2.63, "highest_filled_level_eV": -6.53, "orbital_gap_eV": 5.72, "zero_point_energy_kJ_per_mol": 218.2, "entropy_at_298_K_J_per_mol_K": 367, "strongest_harmonic_infrared_bands_[cm⁻¹,km/mol]": [[343, 51], [1159, 49], [1310, 68], [2984, 91], [3021, 40]], "atoms_Å": "Zn 0.000 0.000 0.000; Cl -1.063 1.663 0.644; C 1.423 -0.354 -2.656; C 1.703 -1.515 -1.728; N 0.823 -1.485 -0.579; H 2.062 -0.385 -3.540; H 1.612 0.602 -2.154; H 0.382 -0.368 -2.991; H 2.762 -1.487 -1.437; H 1.557 -2.452 -2.282; H 1.002 -2.226 0.079"}}, {"species": "ZnHCl", "name": "chlorohydridozinc", "formula": "HClZn", "spin": "singlet", "starts_relaxed": {"by the learned potential": 8, "by DFT, until clearly higher": 3}, "in_PBE0-D3(BJ)": {"bonds_to_the_centre": [{"ligand": "H", "count": 1, "distances_Å": {"Zn–H": 1.502}, "bond_order": 0.66, "relaxed_force_constant_N_per_m": 242, "ligand's_intrinsic_charge_e": -0.43}, {"ligand": "Cl", "count": 1, "distances_Å": {"Zn–Cl": 2.084}, "bond_order": 0.4, "relaxed_force_constant_N_per_m": 253, "ligand's_intrinsic_charge_e": -0.72}], "angles_degrees": {"Cl–Zn–H": [180]}, "centre's_charge_e": {"intrinsic": 1.16, "Bader": 0.89}, "dipole_moment_D": 1.76, "highest_filled_level_eV": -8.93, "orbital_gap_eV": 8.27, "zero_point_energy_kJ_per_mol": 20.2, "entropy_at_298_K_J_per_mol_K": 244, "strongest_harmonic_infrared_bands_[cm⁻¹,km/mol]": [[431, 35], [457, 128], [2034, 70]], "atoms_Å": "Zn 0.000 0.000 0.000; H 1.409 -0.118 0.508; Cl -1.954 0.163 -0.706"}}, {"species": "HN=CHMe", "name": "ethanimine", "formula": "C2H5N", "smiles": "CC=N", "spin": "singlet"}], "run_times": ["search over shapes, conformers and spins, with the learned potential OrbMol-v2, 3 runs (3 to 11 atoms): 12 to 45 s each on 4 vCPUs (AMD EPYC).", "PBE0-D3(BJ) relaxations and vibrations, in the DFT code, 3 runs (3 to 11 atoms): 54 to 229 s each on 4 vCPUs (AMD EPYC).", "single points in four functionals, with PBE0's charges and bond orders, in the DFT code, 4 runs (3 to 11 atoms): 26 to 98 s each on 4 vCPUs (AMD EPYC).", "CCSD(T) in a triple-zeta basis, and MP2 in a quadruple-zeta one, in the DFT code, 2 runs (11 atoms): 63 to 77 s each on 16 vCPUs (AMD EPYC).", "CCSD(T) in a triple-zeta basis, and MP2 in a quadruple-zeta one, in the DFT code (3 atoms): 8 s on 4 vCPUs (AMD EPYC).", "CCSD(T) in a triple-zeta basis, and MP2 in a quadruple-zeta one, in the DFT code (8 atoms): 14 s on 8 vCPUs (AMD EPYC).", "search for the saddle point, with the learned potential OrbMol-v2 (11 atoms): 92 s on 4 vCPUs (AMD EPYC).", "PBE0-D3(BJ) saddle search and vibrations, in the DFT code (11 atoms): 367 s on 4 vCPUs (AMD EPYC)."]}